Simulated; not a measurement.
{"material": "amorphous Ge₃₂Se₆₈", "family": "infrared chalcogenide glasses", "design": {"base": "Se", "second": "Ge", "second_percent": 32, "third": null, "third_percent": 0, "fourth": null, "fourth_percent": 0}, "nominal_atomic_percent": {"Ge": 32.0, "Se": 68.0}, "method": "One cell of this glass, which learned potentials quenched from the melt and DFT then relaxed. One cell's values scatter about the glass's. The melts were cooled under a load, which was chosen to bring six trial glasses near their measured densities. So fast a quench leaves more disorder than a real glass has, and the composition may really crystallise or unmix. VASP then calculated the cells in r²SCAN+rVV10 at one k-point, without spin. A cell counts as relaxed if no force is over 0.15 eV/Å. A learned potential proposes how the ions follow a strain or a field, and directions in which it slides are pinned. That can leave one cell's modulus a fifth too high. The moduli are Voigt's averages, an upper bound. Neighbours are counted within 0.4 Å of the sum of their covalent radii but not across four-membered rings, and their means are over the atoms. The mean bond length averages each kind of bond's median. The formation energy is from the elements' crystals and molecules, whose runs had their own cutoff and k-meshes, with no correction. The electrons' responses are plain r²SCAN's. The spectrum is of independent electrons on a finer mesh, with the empty bands raised by HSE06's shift. Tauc's line is fitted where α is 100,000 to 400,000 per cm. The index is at 1550 nm, from that spectrum alone. The index leaves out the defects' absorption, below the Tauc gap or under 0.25 eV in r²SCAN. A nearly gapless cell's index can be a fifth from the others'.", "check_against_measurements": {"summary": "Against measurements on chalcogenide films and glasses, this method's mean error, and its root-mean-square error in a change, were: density 3% low and 4% (32 cases, and 1 with no value); Young's modulus 14% low and 20% (32 cases); index 7% high and 11% (18 cases); dielectric constant κ 4% high and 24% (8 cases, and 2 with no value); Tauc gap 22% low and 29% (27 cases). Over amorphous materials of all sorts, they were 1% high and 2% for 50 bond lengths, and 1% high and 13% for 53 coordination numbers. Between like materials the Tauc gap did no better than predicting no change. There were too few cases to judge dielectric constant κ. No formation energy or thermal conductivity was compared.", "properties": {"density": {"bar": "met", "least_change_taken_as_resolved": "10%"}, "Young's modulus": {"bar": "missed, with an error in a change of 20%, against a bar of 13% and 44% for predicting no change", "least_change_taken_as_resolved": "22%"}, "refractive index": {"bar": "missed, with an error in a change of 11%, against a bar of 3.5% and 22% for predicting no change", "least_change_taken_as_resolved": "13%"}, "mean bond length": {"bar": "missed, with an error in a change of 2.7% among films, against a bar of 2% and 22% for predicting no change", "least_change_taken_as_resolved": "4%"}, "mean coordination number": {"bar": "missed, with an error in a change of 13% (15% among films), against a bar of 10% and 69% for predicting no change", "least_change_taken_as_resolved": "17%"}}, "failed": {"Tauc gap, between like materials": "an error in a change of 29%, against a bar of 9% and 24% for predicting no change"}}, "atoms_in_the_cell": {"Ge": 32, "Se": 68}, "density_g_per_cm3": 4.161, "youngs_modulus_gpa": 14.163, "mean_coordination": 2.64, "mean_bond_length_angstrom": 2.38, "formation_energy_ev_per_atom": -0.201, "static_dielectric_constant": 7.765, "refractive_index": 2.425, "tauc_gap_ev": 1.32, "bulk_modulus_gpa": 11.777, "shear_modulus_gpa": 5.449, "electronic_dielectric_constant": 5.783, "hse06_gap_between_levels_at_gamma_ev": 1.794, "failures": [], "structure_from_the_learned_potential": {"cubic_cell_side_angstrom": 14.539, "positions_angstrom": {"Ge": [[3.408, 9.909, 13.154], [0.43, 4.486, 14.106], [11.795, 9.18, 8.478], [5.77, 7.152, 8.415], [11.24, 11.557, 3.485], [10.457, 2.635, 5.769], [3.332, 0.934, 2.844], [3.142, 4.541, 8.211], [6.452, 1.292, 11.747], [7.351, 13.991, 8.7], [9.08, 13.947, 5.283], [3.962, 9.638, 6.282], [0.317, 11.624, 10.845], [11.058, 8.771, 2.376], [7.861, 12.553, 11.255], [7.709, 3.182, 14.425], [2.076, 12.688, 0.643], [13.273, 2.969, 12.135], [1.558, 7.688, 0.499], [9.483, 2.304, 3.025], [7.51, 8.192, 1.782], [13.363, 6.121, 2.315], [13.451, 14.18, 12.965], [14.4, 3.9, 8.871], [2.018, 12.755, 7.504], [4.775, 2.753, 0.026], [3.458, 1.426, 5.842], [13.576, 12.715, 1.306], [9.352, 6.639, 8.893], [13.656, 11.567, 8.602], [7.226, 9.721, 13.586], [5.594, 7.694, 4.761]], "Se": [[14.538, 14.135, 10.947], [8.981, 10.77, 12.362], [6.391, 11.986, 9.49], [5.452, 9.622, 11.999], [3.592, 0.003, 7.727], [11.12, 4.186, 7.391], [6.026, 9.994, 5.12], [11.928, 1.419, 13.331], [9.684, 3.644, 1.083], [6.51, 1.426, 0.947], [0.971, 2.571, 12.834], [2.905, 2.82, 1.463], [6.232, 1.44, 9.39], [14.318, 13.373, 7.116], [9.138, 7.903, 3.47], [9.338, 13.97, 10.014], [8.31, 2.712, 12.197], [6.67, 10.393, 1.265], [11.266, 11.469, 8.701], [4.067, 3.711, 6.197], [8.205, 7.608, 14.132], [8.831, 0.008, 2.968], [5.208, 1.191, 4.23], [11.038, 6.281, 10.516], [2.828, 12.226, 13.005], [0.437, 14.535, 0.488], [6.703, 6.347, 6.369], [12.647, 2.692, 9.887], [14.086, 3.716, 6.465], [0.131, 6.147, 9.541], [5.862, 6.702, 2.632], [0.765, 7.443, 2.696], [10.311, 7.916, 7.124], [6.96, 14.005, 6.345], [0.722, 11.146, 1.836], [0.139, 8.653, 13.372], [5.958, 4.807, 14.374], [9.563, 11.64, 5.138], [11.566, 8.543, 10.772], [1.704, 6.467, 7.818], [4.32, 9.071, 8.565], [12.443, 13.565, 3.174], [7.531, 7.731, 9.923], [8.354, 3.255, 4.883], [3.255, 7.654, 5.165], [3.948, 13.409, 1.863], [6.747, 13.773, 12.921], [10.631, 0.463, 6.721], [2.315, 11.209, 5.706], [1.906, 8.621, 11.822], [11.729, 2.487, 3.784], [12.196, 6.081, 4.374], [2.434, 5.696, 14.095], [12.519, 9.63, 4.037], [1.924, 2.834, 9.302], [3.473, 9.057, 0.818], [4.867, 5.315, 9.655], [8.902, 4.385, 8.327], [10.423, 10.807, 1.361], [11.915, 7.23, 0.772], [4.26, 2.012, 12.367], [12.38, 12.26, 13.835], [13.975, 9.369, 7.592], [14.099, 5.992, 5.789], [13.146, 5.257, 12.775], [14.006, 3.933, 1.671], [2.453, 11.743, 9.59], [1.572, 0.976, 4.437]]}}, "structure_relaxed_by_dft": {"cubic_cell_side_angstrom": 14.535, "positions_angstrom": {"Ge": [[3.428, 9.886, 13.147], [0.335, 4.409, 14.089], [11.852, 9.192, 8.328], [5.711, 7.163, 8.429], [11.185, 11.558, 3.514], [10.499, 2.727, 5.812], [3.324, 0.932, 2.829], [3.09, 4.562, 8.293], [6.505, 1.295, 11.755], [7.446, 14.036, 8.688], [9.106, 14.051, 5.27], [3.973, 9.678, 6.291], [0.336, 11.528, 10.724], [11.023, 8.74, 2.401], [7.943, 12.537, 11.223], [7.666, 3.226, 14.463], [2.099, 12.63, 0.704], [13.211, 2.801, 12.121], [1.548, 7.631, 0.45], [9.489, 2.422, 3.065], [7.474, 8.143, 1.791], [13.359, 6.111, 2.328], [13.486, 14.033, 12.983], [14.333, 3.871, 8.906], [2.075, 12.816, 7.464], [4.728, 2.71, 14.523], [3.453, 1.492, 5.846], [13.595, 12.62, 1.371], [9.313, 6.727, 8.857], [13.72, 11.61, 8.496], [7.242, 9.716, 13.587], [5.561, 7.659, 4.778]], "Se": [[0.005, 14.038, 10.952], [9.015, 10.719, 12.345], [6.507, 11.988, 9.41], [5.485, 9.71, 11.987], [3.639, 0.059, 7.723], [11.13, 4.245, 7.476], [6.079, 9.94, 5.158], [11.888, 1.213, 13.312], [9.614, 3.785, 1.133], [6.487, 1.422, 0.942], [0.913, 2.47, 12.859], [2.831, 2.763, 1.395], [6.318, 1.481, 9.4], [14.382, 13.434, 7.032], [9.106, 7.802, 3.462], [9.43, 13.987, 10.009], [8.317, 2.772, 12.239], [6.664, 10.36, 1.279], [11.318, 11.484, 8.557], [3.981, 3.784, 6.227], [8.191, 7.584, 14.133], [8.87, 0.113, 2.957], [5.193, 1.339, 4.193], [10.974, 6.374, 10.5], [2.771, 12.181, 13.035], [0.437, 14.456, 0.563], [6.64, 6.3, 6.397], [12.608, 2.552, 9.872], [14.098, 3.747, 6.484], [0.054, 6.1, 9.65], [5.83, 6.647, 2.652], [0.803, 7.382, 2.669], [10.262, 7.967, 7.057], [6.999, 14.176, 6.349], [0.764, 11.066, 1.904], [0.181, 8.658, 13.313], [5.865, 4.796, 14.361], [9.482, 11.725, 5.134], [11.688, 8.598, 10.642], [1.632, 6.482, 7.936], [4.247, 9.085, 8.582], [12.457, 13.524, 3.212], [7.484, 7.786, 9.899], [8.369, 3.336, 4.958], [3.219, 7.698, 5.194], [3.984, 13.386, 1.895], [6.867, 13.768, 12.917], [10.702, 0.519, 6.708], [2.44, 11.325, 5.634], [1.977, 8.549, 11.805], [11.743, 2.591, 3.8], [12.204, 6.147, 4.395], [2.332, 5.63, 13.955], [12.423, 9.614, 4.11], [1.878, 2.805, 9.308], [3.507, 8.964, 0.788], [4.84, 5.334, 9.716], [8.913, 4.431, 8.376], [10.372, 10.785, 1.394], [11.915, 7.236, 0.781], [4.281, 1.965, 12.313], [12.416, 12.124, 13.894], [14.033, 9.406, 7.426], [14.078, 6.051, 5.865], [12.993, 5.085, 12.77], [13.945, 3.9, 1.686], [2.497, 11.76, 9.534], [1.579, 0.949, 4.435]]}}, "run_times": ["melt and quench on a learned NEP in LAMMPS, and an anneal on PET-MAD-S 1.6, 6 runs (100 atoms): 703 to 922 s each on 4 vCPUs (Intel Xeon).", "r²SCAN+rVV10 relaxation in VASP, 6 runs (100 atoms): 355 to 1,779 s each on 16 vCPUs (AMD EPYC, Intel Xeon).", "r²SCAN response to a field in VASP, 4 runs (100 atoms): 1,090 to 2,233 s each on 16 vCPUs (AMD EPYC, Intel Xeon).", "r²SCAN+rVV10 force constants in VASP, 4 runs (100 atoms): 424 to 701 s each on 16 vCPUs (AMD EPYC, Intel Xeon).", "r²SCAN+rVV10 elastic constants in VASP, 6 runs (100 atoms): 598 to 1,187 s each on 16 vCPUs (AMD EPYC, Intel Xeon).", "HSE06 levels in VASP, 4 runs (100 atoms): 159 to 283 s each on 16 vCPUs (AMD EPYC, Intel Xeon).", "r²SCAN optical spectrum in VASP, 4 runs (100 atoms): 436 to 588 s each on 16 vCPUs (AMD EPYC, Intel Xeon)."]}